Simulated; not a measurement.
{"formula": "LaPt2P2", "space_group": "I4/mmm", "property": "relaxed structure and formation energy", "method": {"name": "r²SCAN", "program": "our DFT code", "known_error": "On compounds other than oxides and halides in our tests, it missed measured formation enthalpies by 0.06 eV per atom and volumes by 1.6% on average. Its competing phases and elements may have used any of our builds. Put on one zero, their energies agreed within 0.13 meV per atom in nine of ten, but about one magnetic run in fifty ended in another state."}, "notes": ["A learned potential took the relaxation's first steps, and DFT finished it. No distortion of lower symmetry was looked for, except any that an order of spins or orbitals brings, so the crystal may be unstable against one.", "The values with spin–orbit coupling rest on a further run, with no atom moved. All the others leave it out. In our tests on six compounds, our DFT code and VASP differed by 0.01 eV per atom on average in the coupling's effect on the formation energy.", "The hull is built from a list of measured and predicted phases of these elements, in the same method. Most of those were relaxed by a learned potential and then loosely by DFT, which in a few left the potential's cell as it was.", "In our tests the cohesive energies of 22 transition metals missed by 0.4 eV per atom on average, and a compound carries its elements' errors in proportion.", "The states at the Fermi level are averaged over about 0.1 eV.", "A label such as Pt1 counts that element's sites, in the structure's order.", "The formation energy is relative to double hcp La, fcc Pt and black P (measured enthalpies usually start from red P or else from white P, which lies higher)."], "caution": "Some of these results are doubtful; see the notes after them.", "values": {"formation_energy_eV_per_atom": -1.148, "energy_above_hull_meV_per_atom": 83, "cohesive_energy_eV_per_atom": 5.56, "band_gap_eV": 0.0, "states_at_fermi_level_per_eV_per_atom": 0.17, "unenhanced_sommerfeld_coefficient_mJ_per_K2_per_mol_of_atoms": 0.4, "density_g_per_cm3": 10.9, "volume_Å3_per_atom": 18.01, "magnetic_order": "none", "formation_energy_with_spin_orbit_eV_per_atom": -1.129, "band_gap_with_spin_orbit_eV": 0.0, "states_at_fermi_level_with_spin_orbit_per_eV_per_atom": 0.17, "dimensions_of_bonding": 3, "is_polar": false, "nearest_neighbours_Å": {"Pt–P": 2.41, "La–P": 3.23}, "neighbours": {"La": "8 P (4 at 3.23 and 4 at 3.24 Å) and 9 Pt (4 at 3.24, 4 at 3.34 and 1 at 3.46 Å)", "Pt1": "4 P at 2.55 Å, 4 Pt at 3.06 Å and 4 La at 3.24 Å", "Pt2": "5 P at 2.41 Å and 5 La (4 at 3.34 and 1 at 3.46 Å) [distorted PtP₅ square pyramid]", "P1": "4 Pt at 2.41 Å and 4 La at 3.23 Å", "P2": "5 Pt (1 at 2.41 and 4 at 2.55 Å), 1 P at 2.69 Å and 4 La at 3.24 Å"}, "lowest_mixture_of_other_formulas": [{"formula": "La2Pt4P3", "space_group": "I-4m2", "share_of_atoms": 0.6, "formation_energy_eV_per_atom": -1.27, "structure_is_by_analogy": true}, {"formula": "PtP2", "space_group": "Pa-3", "share_of_atoms": 0.2, "formation_energy_eV_per_atom": -0.794, "structure_is_from": "the Materials Project"}, {"formula": "LaPtP", "space_group": "P6_3/mmc", "share_of_atoms": 0.2, "formation_energy_eV_per_atom": -1.553, "structure_is_from": "the Materials Project"}], "energy_above_that_mixture_meV_per_atom": 83}, "structure": {"cell": {"a": 4.324, "c": 19.27}, "sites": [["La", "4e", 0, 0, 0.1256], ["Pt", "4c", 0, 0.5, 0], ["Pt", "4e", 0, 0, 0.3049], ["P", "4d", 0, 0.5, 0.25], ["P", "4e", 0, 0, 0.4302]], "relaxed_in": "r²SCAN", "before_relaxation": {"source": "a guess, made by putting other elements into another crystal's structure, and relaxing or resizing it with learned potentials", "space_group": "I4/mmm", "cell": {"a": 4.358, "c": 19.047}, "sites": [["La", "4e", 0, 0, 0.1263], ["Pt", "4c", 0, 0.5, 0], ["Pt", "4e", 0, 0, 0.3022], ["P", "4d", 0, 0.5, 0.25], ["P", "4e", 0, 0, 0.4301]]}}, "notes_on_the_results": {"notes": ["Through its 8 P, La shares faces with 4 La and 5 Pt, edges with 4 La and 4 Pt, and corners with 4 La and 12 Pt. Through its 4 P, Pt1 shares edges with 4 La and 6 Pt, and corners with 8 La and 4 Pt (Pt–P–Pt 122°). Through its 5 P, Pt2 shares faces with 5 La, edges with 4 Pt, and corners with 4 La and 8 Pt (Pt–P–Pt 122 to 128°).", "Learned potentials relaxed some other structures of this formula and put them higher, and DFT didn't calculate them, so one may still be lower.", "The relaxed crystal is itself among the listed phases, one built by analogy with a form of PrPt₂P₂.", "No lower state came from starting with parallel spins.", "Its electrons could fill whole bands, but these overlap the next by at least 1.30 eV."]}, "run_times": {"relaxation_and_ground_state": ["The learned potential PET-MAD, first guess at the structure, which DFT may not use (10 atoms): 18 s on 4 vCPUs (AMD EPYC).", "Our DFT code, r²SCAN single point, 5 runs (10 atoms): from 9 s (243 k-points, light settings) to 19 s (243 k-points, spin-polarised, light settings) on 4 vCPUs (AMD EPYC), summing to 70 s.", "Our DFT code, r²SCAN relaxation (10 atoms, 243 k-points, 5 steps): 9 s on 16 vCPUs (AMD EPYC).", "Our DFT code, r²SCAN single point with band energies (10 atoms, 243 k-points, bands at 127 k-points): 10 s on 16 vCPUs (AMD EPYC).", "Our DFT code, r²SCAN single point with density of states (10 atoms, 147 k-points, 1,176-point k-mesh for the density of states): 20 s on 4 vCPUs (AMD EPYC).", "Our DFT code, r²SCAN+SOC single point with density of states (10 atoms, 147 k-points, 1,176-point k-mesh for the density of states): 23 s on 16 vCPUs (AMD EPYC).", "Together these used 18 vCPU-minutes."]}}